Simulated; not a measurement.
{"formula": "CdZnSe2", "space_group": "Cm", "property": "lattice thermal conductivity", "of": {"temperature_K": 300}, "method": {"name": "the phonons' Boltzmann equation with three-phonon, four-phonon and isotope scattering, and wave-like tunnelling between branches, on forces from r²SCAN+rVV10", "program": "The DFT code, phono3py 4.13 and FourPhonon 1.3, with our own scripts for the force constants", "known_error": "In our test of r²SCAN near 300 K on 44 crystals that are bonded in three dimensions, it lay typically 13% above single crystals' measured values and 50% above polycrystals', and one in ten was off by a factor of 2."}, "notes": ["Cd and Zn are ordered here on sites with like surroundings, over which a real sample may mix them at random. The conductivity is the ordered model's. Scattering by disorder is left out, so the disordered alloy's may be several times lower, above all where it mixes unlike masses.", "The conductivity is a mean over directions, for the perfect lattice as it is at 0 K, whether or not that survives to this temperature.", "The force constants were fitted to the forces in 178 randomly displaced supercells, with Born charges found by perturbation theory with r²SCAN.", "The strongest bonds set the cubic forces' share, which says little of a loosely held atom.", "The carriers' medians are weighted by the heat that each mode carries, and that of the free path needn't be the product of the other two. These medians follow whichever modes still carry the heat, so more scattering can raise them.", "Branches are counted from the lowest at each wavevector.", "The phonons' mesh has 1,350 wavevectors, and a listed mode's share of the heat is that of all its equivalent wavevectors together. The modes nearest Γ also stand for the longer waves that the mesh misses, so their shares, and those of the lowest frequencies, depend on the mesh. The four-phonon rates are sampled at random, so the lifetime and share of a mode that is scattered mostly that way can be far off.", "Tunnelling between branches is in the conductivity, and is left out of the shares of the heat and of the medians.", "The grains' walls are taken to scatter every phonon. The values by axis within one grain have the bulk crystal's tunnelling.", "An element's sites are numbered in the order in which the structure lists them.", "Wavevectors q are in the reciprocal axes of the conventional cell.", "The remaining notes are on the crystal's structure and ground state.", "The gap in r²SCAN+rVV10 is typically 20 to 30% too narrow, by our tests."], "values": {"conductivity_W_per_m_K": 4.9, "conductivity_by_axis_W_per_m_K": {"a": 4.6, "b": 5.2, "c": 4.9}, "isotopically_pure_conductivity_W_per_m_K": 5.0, "conductivity_in_100_nm_grains_W_per_m_K": 2.7, "conductivity_by_axis_within_one_100_nm_grain_W_per_m_K": {"a": 2.3, "b": 3.1, "c": 2.6}, "frequency_below_which_heat_is_carried_in_100_nm_grains_cm-1": {"50%": 43, "90%": 106}, "percent_of_heat_by_the_lowest_three_branches_in_100_nm_grains": 53, "lattice_thermal_diffusivity_mm2_per_s": 3.1, "isochoric_heat_capacity_MJ_per_m3_K": 1.57, "heat_carriers": {"median_free_path_nm": 93, "median_speed_km_per_s": 1.9, "median_lifetime_ps": 52, "percent_of_heat_capacity_that_carries_half_the_heat": 0.84}, "frequency_below_which_heat_is_carried_cm-1": {"50%": 30, "90%": 85}, "percent_of_heat_by_frequency_cm-1": {"0 to 20": 22, "20 to 40": 45, "40 to 60": 14, "60 to 80": 8, "80 to 100": 5, "100 to 120": 4, "over 120": 3}, "percent_of_heat_by_branch": {"1": 26, "2": 29, "3": 16, "4": 5, "5": 4, "6": 3, "7 to 24": 18}, "modes_that_carry_the_most_heat": [{"branch": 3, "at": "q = (1/5, 1/15, 0)", "equivalent_wavevectors": 4, "frequency_cm-1": 28, "speed_km_per_s": 3.8, "lifetime_ps": 70, "percent_of_heat": 2.0}, {"branch": 3, "at": "q = (0, 1/15, 0)", "equivalent_wavevectors": 2, "frequency_cm-1": 22, "speed_km_per_s": 3.9, "lifetime_ps": 100, "percent_of_heat": 1.9}, {"branch": 3, "at": "q = (0, 1/15, 1/9)", "equivalent_wavevectors": 4, "frequency_cm-1": 31, "speed_km_per_s": 4.0, "lifetime_ps": 54, "percent_of_heat": 1.8}, {"branch": 2, "at": "q = (0, 1/15, 1/9)", "equivalent_wavevectors": 4, "frequency_cm-1": 15, "speed_km_per_s": 2.8, "lifetime_ps": 110, "percent_of_heat": 1.8}, {"branch": 3, "at": "q = (0, 0, 1/9)", "equivalent_wavevectors": 2, "frequency_cm-1": 21, "speed_km_per_s": 4.1, "lifetime_ps": 92, "percent_of_heat": 1.8}, {"branch": 3, "at": "q = (1/5, 0, 0)", "equivalent_wavevectors": 2, "frequency_cm-1": 22, "speed_km_per_s": 4.4, "lifetime_ps": 85, "percent_of_heat": 1.8}, {"branch": 3, "at": "q = (1/5, 0, −1/9)", "equivalent_wavevectors": 2, "frequency_cm-1": 28, "speed_km_per_s": 4.2, "lifetime_ps": 92, "percent_of_heat": 1.8}, {"branch": 2, "at": "q = (0, 0, 1/9)", "equivalent_wavevectors": 2, "frequency_cm-1": 11, "speed_km_per_s": 2.1, "lifetime_ps": 290, "percent_of_heat": 1.6}], "heat_capacity_weighted_anharmonic_linewidth_percent_of_frequency": 2.0, "cubic_forces_at_classical_thermal_displacements_percent_of_harmonic": 23, "four_phonon_percent_of_heat_carrying_phonons_scattering": 20, "tunnelling_percent_of_conductivity": 2}, "structure": {"cell": {"a": 13.726, "b": 4.123, "c": 7.23, "beta": 99.62}, "sites": [["Cd", "2a", 0, 0, 0], ["Cd", "2a", 0.2438, 0, 0.7335], ["Zn", "2a", 0.4926, 0, 0.484], ["Zn", "2a", 0.7485, 0, 0.2447], ["Se", "2a", 0.1949, 0, 0.0709], ["Se", "2a", 0.4381, 0, 0.7878], ["Se", "2a", 0.6731, 0, 0.5285], ["Se", "2a", 0.9295, 0, 0.3179]], "relaxed_in": "r²SCAN+rVV10", "starting_structure": "a calculated one from the Alexandria database"}, "ground_state": {"method": "r²SCAN+rVV10", "program": "dft", "energy_above_hull_meV_per_atom": 10, "magnetic_order": "none"}, "notes_on_the_results": {"notes": ["The conductivity would be 30% higher without four-phonon scattering, and 1% lower in the relaxation-time approximation.", "Our own correction for the longest sound waves, which phono3py's mesh samples poorly, gives 12% of the conductivity.", "Tunnelling isn't calculated again for the mean values without four-phonon scattering, with one isotope of each element and in grains, but is held at 0.11 W/(m K).", "By the fitted force constants, the lowest optical mode at Γ is 34 cm⁻¹, moving the atoms mostly along b, with 63% of its kinetic energy on Cd (36% on Cd1 and 27% on Cd2) and 34% on Se (18% on Se2 and 13% on Se3); and the lowest mode of the waves that double the cell, at the zone-boundary point q = (1, 0, 0), is 30 cm⁻¹, moving the atoms mostly along b, with 56% of its kinetic energy on Cd (53% on Cd1) and 38% on Se (29% on Se2). Under 40 cm⁻¹ the fit can be off by tens of cm⁻¹, and can hide a weak instability.", "A separate calculation of its harmonic spectrum, by frozen waves, found no imaginary mode at its own wavevectors.", "The remaining notes are on the crystal's structure and ground state.", "Another structure of this formula, one built by analogy in space group I-42d, lies 5 meV per atom below the crystal."]}, "run_times": {"this_property": ["Drawing of randomly displaced supercells: 2 s on 4 vCPUs (AMD EPYC).", "r²SCAN+rVV10 single point, 142 runs: from 8 s (32 atoms, 2×2×2 k-mesh) to 47 s (40 atoms, 3×3×3 k-mesh) on 16 vCPUs, summing to 35 min.", "r²SCAN+rVV10 single point, 40 runs (24 atoms): from 16 s (2×2×2 k-mesh) to 33 s (12 k-points) on 4 vCPUs (AMD EPYC), summing to 16 min.", "r²SCAN DFPT permittivity and Born charges with their ground state (8 atoms, 128 k-points, 363-point k-mesh for the density and further k-points of its own for the field's response): 1.7 min on 16 vCPUs (AMD EPYC).", "phono3py and FourPhonon, phonon Boltzmann transport with three-phonon scattering and randomly sampled four-phonon processes, after a fit of force constants to given forces (8 atoms, 1,350 three-phonon q-points): 5.9 min on 16 vCPUs (AMD EPYC).", "Together these used 12 vCPU-hours."]}}